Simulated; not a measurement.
{"formula": "YScIr2", "space_group": "Cmmm", "property": "electric field gradients and quadrupole couplings", "method": {"name": "r²SCAN", "program": "dft", "known_error": "These runs use's own PAW data, which differ from the ground state's."}, "notes": ["The gradients are for atoms at rest. Vzz is the tensor's principal value of largest size. A coupling is the size of eQVzz/h, for the isotope's tabulated quadrupole moment Q (Stone, IAEA, INDC(NDS)-0833, 2021).", "Spin–orbit coupling is left out, which can move the gradients at and beside Ir. In our tests it moved some heavy elements' by next to nothing, and Bi's in Bi₂Se₃ by over half."], "caution": "Some of these results are doubtful; see the notes after them.", "values": {"sites": {"Y": {"Vzz_1e21_V_per_m2": 2.6, "asymmetry": 0.84}, "Sc": {"Vzz_1e21_V_per_m2": 0.66, "asymmetry": 0.18, "isotope": "45Sc", "quadrupole_coupling_size_MHz": 3.52, "highest_NQR_line_MHz": 0.751}, "Ir": {"Vzz_1e21_V_per_m2": 7.71, "asymmetry": 0.38, "Vzz_axis": "at 39° to its shortest bond (to Y)", "isotope": "191Ir", "quadrupole_coupling_size_MHz": 152, "highest_NQR_line_MHz": 77.8}}}, "structure": {"cell": {"a": 6.57, "b": 6.762, "c": 3.291}, "sites": [["Y", "2a", 0, 0, 0], ["Sc", "2b", 0.5, 0, 0], ["Ir", "4f", 0.25, 0.25, 0.5]], "relaxed_in": "r²SCAN", "starting_structure": "a calculated one from the Alexandria database"}, "ground_state": {"method": "r²SCAN", "program": "dft", "energy_above_hull_meV_per_atom": 62, "magnetic_order": "none"}, "notes_on_the_results": {"notes": ["By Löwdin's projections in the DFT code, Ir's d orbitals hold 8.14 electrons, and dxy + dx²−y² − (dxz + dyz)/2 − dz² is −0.04, with z along the axis of Vzz. These counts move charge from anions to cations, so they compare only between sites with like neighbours, and to about 0.03 electron. A positive imbalance makes Vzz more positive, but uneven p orbitals, which aren't counted, often outweigh it.", "The gradient at Ir is less sure than the known error says.", "At Y and Sc, a coarser mesh of k-points may change the gradient by up to a quarter, or by 0.04 × 10²¹ V/m² where it is small.", "Where the asymmetry is near 1, Vzz's sign and axis say little.", "The remaining notes are on the crystal's structure and ground state.", "Another structure of this formula, one from Alexandria in space group P4/mmm, lies 34 meV per atom below the crystal."]}, "run_times": {"this_property": ["r²SCAN single point with electric field gradients (4 atoms, 13,294 k-points): 2.1 min on 4 vCPUs (Intel Xeon).", "r²SCAN single point with electric field gradients on a coarser k-mesh as a check (4 atoms, 5,508 k-points): 81 s on 4 vCPUs (Intel Xeon).", "r²SCAN single point (4 atoms, 2,940 k-points): 48 s on 4 vCPUs (Intel Xeon).", "Together these used 17 vCPU-minutes."]}}